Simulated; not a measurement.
{"formula": "NaAsSe2", "space_group": "Pbca", "property": "relaxed structure and ground state", "method": {"name": "r²SCAN0", "program": "dft", "in_general": "The crystal is relaxed with density functional theory in a plane-wave PAW code, using r²SCAN0, a hybrid of r²SCAN with a quarter of exact exchange, with spin. DFT starts from a learned potential's guess (PET-MAD or PET-OMat) where that lies near the starting structure, and from the starting structure too where the guess goes far. A few collinear magnetic orders are tried wherever a moment survives, and the relaxation keeps the starting symmetry unless such an order lowers it. All this is at 0 K, for perfectly ordered crystals, without zero-point energy, spin–orbit coupling, a Hubbard U or long-range dispersion forces. Here r²SCAN relaxes each crystal first and searches its magnetic orders. r²SCAN0 then relaxes it again on a coarser k-mesh, and its energy is corrected to the usual mesh by the change that r²SCAN shows between the two. In HSE06, where we tested it, that leaves an error of about 2 meV per atom in an insulator, and up to 20 in a metal. Where both functionals give a crystal no moments and a gap of over 0.15 eV, and r²SCAN shows that the coarser mesh displaces its structure, that is corrected in the same way.", "caveats": ["r²SCAN0 is meant for wide gaps. In our tests, those that it put under 5 eV were 0.8 eV too wide on average."]}, "values": {"volume_Å3_per_atom": 26.75, "density_g_per_cm3": 3.97, "formation_energy_eV_per_atom": -0.677, "band_gap_eV": 2.56, "least_direct_gap_eV": 2.56, "magnetic_order": "none"}, "structure": {"cell": {"a": 5.853, "b": 24.47, "c": 11.956}, "sites": [["Na", "8c", 0.2341, 0.251, 0.1247], ["Na", "8c", 0.241, 0.4987, 0.625], ["As", "8c", 0.2135, 0.6082, 0.8547], ["As", "8c", 0.2604, 0.1422, 0.3545], ["Se", "8c", 0.1726, 0.1255, 0.1582], ["Se", "8c", 0.235, 0.2359, 0.3736], ["Se", "8c", 0.1989, 0.1246, 0.6582], ["Se", "8c", 0.2408, 0.5145, 0.8739]], "relaxed_in": "r²SCAN0", "starting_structure": "a measured one from the Crystallography Open Database", "before_relaxation": {"space_group": "Pbca", "cell": {"a": 5.83, "b": 24.27, "c": 11.82}, "sites": [["Na", "8c", 0.199, 0.2481, 0.1247], ["Na", "8c", 0.2401, 0.5007, 0.6266], ["As", "8c", 0.2122, 0.6122, 0.8565], ["As", "8c", 0.2252, 0.1385, 0.3559], ["Se", "8c", 0.1426, 0.1219, 0.1553], ["Se", "8c", 0.2031, 0.2331, 0.3734], ["Se", "8c", 0.2068, 0.1284, 0.6553], ["Se", "8c", 0.2405, 0.5182, 0.8761]]}}, "measured": ["Measured at an unlisted temperature: a = 5.830 Å, b = 24.270 Å and c = 11.820 Å (Eisenmann and Schäfer, Zeitschrift für anorganische und allgemeine Chemie 456, 87, 1979; COD 1527333). The relaxed volume is 2.4% larger. In the measured cell, the relaxed fractional coordinates put every atom within 0.23 Å of its measured place."], "notes_on_the_results": {"notes": ["Relaxed NaAsSe₂: space group Pbca, 64 atoms in the primitive cell, 26.75 Å³ per atom, 3.97 g/cm³", "Neighbours: Na1 and Na2 have 6 Se at 2.94 to 3.13 Å [NaSe₆ octahedron, angles 75 to 105°]. As1 and As2 have 3 Se at 2.31 to 2.45 Å [AsSe₃ trigonal pyramid]. Se1 and Se3 have 2 As at 2.44 to 2.45 Å (104° apart) and 2 Na at 3.08 to 3.13 Å. Se2 and Se4 have 1 As at 2.31 Å and 4 Na at 2.94 to 3.02 Å.", "Formation energy: −0.677 eV per atom, from bcc Na (space group Im-3m), grey As (space group R-3m) and trigonal Se (space group P3_121).", "Magnetism: no moments.", "r²SCAN had relaxed the crystal to 26.84 Å³ per atom.", "Band gap (r²SCAN0): 2.56 eV, direct, at Γ. On this structure r²SCAN's gap is 1.37 eV, and direct. r²SCAN0 is meant for wide gaps. In our tests, those that it put under 5 eV were 0.8 eV too wide on average."]}, "run_times": {"this_calculation": ["The learned potential PET-MAD, first guess at the structure, which DFT may not use (64 atoms): 12 s on 4 vCPUs (Intel Xeon).", "r²SCAN single point, 4 runs (64 atoms): from 66 s (48 k-points) to 3.0 min (30 k-points) on 16 vCPUs, summing to 6.7 min.", "r²SCAN single point, 2 runs (64 atoms, 3 k-points): 20 to 21 s each on 4 vCPUs (AMD EPYC).", "r²SCAN relaxation, 3 runs (64 atoms): from 37 s (3 k-points, 7 steps) to 5.0 min (48 k-points, 8 steps) on 16 vCPUs, summing to 9.0 min.", "r²SCAN0 relaxation (64 atoms, 3 k-points, 7 steps): 4.6 min on 32 vCPUs (Intel Xeon).", "r²SCAN0 single point (64 atoms, 3 k-points): 1.8 min on 32 vCPUs (Intel Xeon).", "r²SCAN single point with band energies, 2 runs (64 atoms, 8 k-points): 35 s (bands at 9 k-points) and 1.9 min (bands at 44 k-points) on 16 vCPUs (AMD EPYC).", "r²SCAN0 single point with band energies (64 atoms, 4 k-points, bands at 1 k-point): 3.3 min on 32 vCPUs (Intel Xeon).", "Together these used 10 vCPU-hours."]}}